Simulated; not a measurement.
{"formula": "ErBiW2O9", "space_group": "Pnma", "property": "relaxed structure and ground state", "method": {"name": "r²SCAN+D3", "program": "our DFT code", "in_general": "The crystal is relaxed with density functional theory in our DFT code, a plane-wave PAW code, using r²SCAN+D3, with spin. That is r²SCAN, a meta-GGA functional, with the D3(BJ) correction for dispersion forces. DFT starts from a learned potential's guess (PET-MAD or PET-OMat) where that lies near the starting structure, and from the starting structure too where the guess goes far. A few collinear magnetic orders are tried wherever a moment survives, and the relaxation keeps the starting symmetry unless such an order lowers it. All this is at 0 K, for perfectly ordered crystals, without zero-point energy, spin–orbit coupling or a Hubbard U. D3 adds an attraction between pairs of atoms, whose strength goes by their elements and their numbers of neighbours. It is used with Becke–Johnson damping and without its three-body term. D4 has one, but its pair terms differ too, since they depend on charges and have other fitted numbers. In the binding between layers, chains or molecules, that difference outweighed the triples in about half of 38 crystals that we compared. For some elements the pairs' strength can change abruptly with the number of neighbours, which put steps of up to 75 meV per atom in the energies of their measured crystals as we scaled the cells. Such steps turned up with Cr, Mn, Fe, Co, Ni, Ge, Mo, Tc, Ru, Pd, In, Sn, W, Re, Tl and Pb, though seldom with some of them.", "caveats": ["Holding 4f in the core leaves false steps in formation energy. Beyond La's own error against measurement, our sesquioxides in plain r²SCAN are bound too weakly by 0.4 eV for each Pr, 0.25 for Nd and 0.1 for Sm, and too strongly by up to 0.1 for Tb to Er and 0.2 for Tm.", "The steps are smaller in alloys. The energy above competing phases mostly cancels these steps. A frozen 4f shell overstates the lanthanides' contraction. In our r²SCAN tests against measured cells, insulators' volumes were typically 2% too large with Pr or Nd and 1 to 2% too small with Dy to Tm, against 0.5% too large with Y, La or Lu.", "Spin–orbit coupling, which is left out, may narrow this gap. In our tests on 266 insulators with bismuth, pooled over methods from PBE and r²SCAN to hybrids and G₀W₀, it took 0.45 eV off the gap in the median, and up to 1.7.", "Our PAW files hold the 4f electrons of Er in the core, as those of a trivalent ion, so its 4f moments and levels are left out unless a method treats that shell by name."]}, "notes": ["Er is calculated as trivalent, with its 4f electrons held in the core, so their moment and levels are left out. Its PAW file is pslibrary's, regenerated by Quantum ESPRESSO 7.5's atomic code with an added f projector that was set by agreement with VASP.", "Holding 4f in the core leaves false steps in formation energy. Beyond La's own error against measurement, our sesquioxides in plain r²SCAN are bound too weakly by 0.4 eV for each Pr, 0.25 for Nd and 0.1 for Sm, and too strongly by up to 0.1 for Tb to Er and 0.2 for Tm. Gd's and Lu's, with 4f in the valence, are 0.15 and 0.2 too weak on that scale. The steps are smaller in alloys. The energy above competing phases mostly cancels these steps. A frozen 4f shell overstates the lanthanides' contraction. In our r²SCAN tests against measured cells, insulators' volumes were typically 2% too large with Pr or Nd and 1 to 2% too small with Dy to Tm, against 0.5% too large with Y, La or Lu.", "The dispersion term of r²SCAN+D3 can change abruptly with an atom's number of neighbours. As we scaled measured crystals' cells, this put steps of up to 8 meV per atom in the energies of some with W. We didn't check this crystal or its elements' references for such a step. One could make its cell and energy wrong."], "values": {"volume_Å3_per_atom": 13.44, "density_g_per_cm3": 8.44, "formation_energy_eV_per_atom": -2.535, "band_gap_eV": 3.23, "least_direct_gap_eV": 3.47, "magnetic_order_without_4f_moments": "none"}, "structure": {"cell": {"a": 31.749, "b": 5.608, "c": 3.925}, "sites": [["Er", "4c", 0.1677, 0.25, 0.2381], ["Bi", "4c", 0.0281, 0.25, 0.7851], ["W", "4c", 0.2938, 0.25, 0.2962], ["W", "4c", 0.4202, 0.25, 0.7916], ["O", "4c", 0.2386, 0.25, 0.2297], ["O", "4c", 0.2977, 0.25, 0.7501], ["O", "4c", 0.4263, 0.25, 0.2477], ["O", "8d", 0.0289, 0.5206, 0.2401], ["O", "8d", 0.1139, 0.5004, 0.2377], ["O", "8d", 0.1785, 0.0286, 0.7338]], "relaxed_in": "r²SCAN+D3", "starting_structure": "a calculated one from the Materials Project", "before_relaxation": {"space_group": "Pnma", "cell": {"a": 32.713, "b": 5.749, "c": 3.916}, "sites": [["Er", "4c", 0.1672, 0.25, 0.2399], ["Bi", "4c", 0.0267, 0.25, 0.7732], ["W", "4c", 0.2934, 0.25, 0.2684], ["W", "4c", 0.42, 0.25, 0.7629], ["O", "4c", 0.2382, 0.25, 0.2359], ["O", "4c", 0.2977, 0.25, 0.7479], ["O", "4c", 0.4267, 0.25, 0.2486], ["O", "8d", 0.0294, 0.5198, 0.2442], ["O", "8d", 0.1143, 0.5002, 0.2429], ["O", "8d", 0.1787, 0.0309, 0.7379]]}}, "notes_on_the_results": {"notes": ["Relaxed ErBiW₂O₉: space group Pnma, 52 atoms in the primitive cell, 13.44 Å³ per atom, 8.44 g/cm³", "Neighbours: Er has 7 O at 2.21 to 2.36 Å [2 more O at 3.01 Å]. Bi has 6 O (2 at 2.22, 2 at 2.34 and 2 at 2.62 Å). W1 has 5 O (4 at 1.77 to 1.81 and 1 at 2.15 Å) [WO₅ trigonal bipyramid]. W2 has 6 O (3 at 1.78 to 1.80 and 3 at 2.08 to 2.14 Å) [WO₆ octahedron, uneven bonds, angles 77 to 104°]. O1 and O5 have 1 W at 1.77 to 1.78 Å and 1 Er at 2.21 to 2.25 Å. O2 and O3 have 2 W (1 at 1.79 to 1.80 and 1 at 2.14 to 2.15 Å) (169 to 173° apart). O4 has 1 W at 2.08 Å and 3 Bi (1 at 2.22, 1 at 2.34 and 1 at 2.62 Å). O6 has 1 W at 1.81 Å and 2 Er at 2.33 and 2.36 Å. The shortest Bi–W distance is 3.44 Å, Er–W 3.52 Å, Bi–Bi 3.73 Å, Er–Er 3.92 Å and W–W 3.92 Å.", "Formation energy: −2.535 eV per atom, from hcp Er (space group P6_3/mmc, with weak ferromagnetic 5d moments in r²SCAN+D3), rhombohedral Bi (space group R-3m), bcc W (space group Im-3m) and O₂ molecules.", "Magnetism: no moments survive from a start with parallel spins. Er's 4f moment is left out, since its 4f electrons are held in the core.", "Band gap (r²SCAN+D3): 3.23 eV, indirect, from a point near k = (0, 0.43, 0.5) to Γ. The least direct gap is 3.47 eV, at a point near k = (0, 0.23, 0). Spin–orbit coupling, which is left out, may narrow this gap. In our tests on 266 insulators with bismuth, pooled over methods from PBE and r²SCAN to hybrids and G₀W₀, it took 0.45 eV off the gap in the median, and up to 1.7. Here k is in the reciprocal axes of the conventional cell."]}, "run_times": {"this_calculation": ["The learned potential PET-OMat, first guess at the structure, which DFT may not use (52 atoms): 13 s on 4 vCPUs (AMD EPYC).", "Our DFT code, r²SCAN+D3 single point, 2 runs (52 atoms): 18 s (20 k-points, spin-polarised) and 62 s (60 k-points) on 16 vCPUs (AMD EPYC).", "Our DFT code, r²SCAN+D3 relaxation (52 atoms, 20 k-points, 12 steps): 37 s on 16 vCPUs (AMD EPYC).", "Our DFT code, r²SCAN+D3 single point with band energies, 3 runs (52 atoms, 20 k-points): from 18 s (bands at 14 k-points) to 67 s (bands at 51 k-points) on 16 vCPUs, summing to 1.8 min.", "s-dftd3, D3 dispersion energies at several volumes (52 atoms): 2 s on 4 vCPUs (AMD EPYC).", "Together these used 61 vCPU-minutes."]}}